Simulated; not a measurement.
{"conductor": "RuAl (CsCl type)", "boundary": "Σ5 (310)[001] symmetric tilt boundary", "disorientation_deg": 36.9, "guest": "W in place of Ru", "series": ["The resistance that guests add to the Σ5 (310)[001] symmetric tilt boundary of RuAl (CsCl type)", "The resistance that W adds to conductors' grain boundaries"], "method": "Landauer transmission at zero bias between two semi-infinite perfect crystals, from plane-wave PAW DFT in our DFT code, in r²SCAN, PBEsol and LAK (the meta-GGA of Lebeda, Aschebrock and Kümmel), all on one structure. The junction's potential comes from a slab of 102 atoms, with about 15 Å or more of each crystal, k-points that span 38 Å or more, a Gaussian smearing of 0.1 eV and no search for lower electronic states. Each crystal's potential comes from a bulk run of its own. The plane waves fade out smoothly around 450 eV in r²SCAN, 360 eV in PBEsol and 570 eV in LAK. The conductance per area, G, is averaged over the electrons' energies at 300 K, with the atoms at rest, and is summed over 542 inequivalent k-points in r²SCAN, which the program refined. With G₁ and G₂ the perfect crystals' ballistic conductances, the specific resistance is 1/G − (1/G₁ + 1/G₂)/2, a formula that takes the arriving electrons' directions to be randomised. 1 fΩ m² is 10⁻¹⁵ Ω m². Those sizes and methods are of the cell with 3.55 guests per nm². The clean boundary has the same cutoffs, in its own repeat.", "structure_found_by": "The clean boundary is flat, ordered and at 0 K. 759 trials on interatomic potentials, ranked by the learned potential PET-MAD, proposed its forms, at the crystal's own composition. r²SCAN relaxed the best in a periodic bicrystal, whose boundaries are about 13 Å apart, and this is the lowest that ended soundly, or the simplest that ties with it. It was then set between two perfect crystals at r²SCAN's lattice, which were held at the offset of that bicrystal's grains, and r²SCAN relaxed the 18 Å between them again, in a slab with about 7 Å or more of each. At 1.18 guests per nm², a learned potential proposed the guest's sites, r²SCAN relaxed 5 of them, and the lowest sound one was taken. Each denser cell starts from that site in a smaller repeat, with no new search, so it needn't be the lowest form at its coverage, and whether it would form wasn't calculated. Every cell was relaxed as a bicrystal with guests at one of its two boundaries, whose grains could part and slide, and then between perfect crystals as the clean one was. The guests are an ordered array, and not a random one. The dilute guest had no moment over 0.1 μB, so no cell has spin.", "tests": "On 15 ordered grain boundaries in 11 conductors, 25 Å of each crystal in the slab changed the resistance by at most 0.5%. Relaxing a region about 10 Å thicker around each of those boundaries changed its resistance by at most 2%. As a second code, SIESTA with TBtrans repeated 200 of our smaller ordered boundaries in PBEsol, on the same structures and by the same formula. Of those, 95 had a guest, and 183 were drawn at random. It gave no result on 2 more. Our DFT code's whole resistance differed from SIESTA's by a median 1.3%, and by at most 20%. In seven null tests, in which the guest was the host's own atom in a shaken supercell, the resistance came within 1.5% of the clean boundary's, and our margin for a real change is twice that. Without the refined run, what the guests add in the main method moved by a median 0.2% of the clean boundary's resistance, and by at most 3%, in 51 cells of 19 cases. A null test at copper's coherent twin was then 3.6% off, so without that run the margin is 7% at a boundary that reflects under a tenth.", "lab_check": "We found no usable measurement of what a known amount of an impurity adds to a boundary's resistance. On elemental metals' clean boundaries this method missed its lab check, as in earlier studies, since real polycrystals resisted up to several times as much.", "the_dilute_site": {"about": "In r²SCAN, PBEsol and RPBE, on r²SCAN's structures, scaled to each method's lattice, at a fixed length and at 0 K. A negative energy favours the boundary over the guest's lowest such site in the bulk. In 20 tests, twice the area moved such an energy by about 0.04 eV on average (3 to 6% of the mean size), and by 0.2 eV at most. The lab check above isn't of these energies.", "sort": "in place of Ru", "distance_from_the_boundary's_plane_A": 0.12, "segregation_energy_eV": {"r²SCAN": -1.18, "PBEsol": -1.29, "RPBE": -1.17}}, "by_coverage": [{"guests_per_nm2": 1.18, "guests'_spacing_along_their_rows_and_between_those_A": [8.9, 9.5], "doubts": ["Some of these results are doubtful; see the notes after them."], "results": {"r²SCAN": {"specific_resistance_fOhm_m2": 2.43, "conductance_per_fOhm_m2": 0.3129, "perfect_crystal's_ballistic_conductance_per_fOhm_m2": 1.31, "percent_of_channels_reflected": 76.1, "program's_estimate_of_the_k_sum's_error_in_the_conductance_percent": 0.5}, "PBEsol": {"specific_resistance_fOhm_m2": 2.24, "conductance_per_fOhm_m2": 0.3332, "perfect_crystal's_ballistic_conductance_per_fOhm_m2": 1.31, "percent_of_channels_reflected": 74.6, "program's_estimate_of_the_k_sum's_error_in_the_conductance_percent": 0.7}, "LAK": {"specific_resistance_fOhm_m2": 2.68, "conductance_per_fOhm_m2": 0.2902, "perfect_crystal's_ballistic_conductance_per_fOhm_m2": 1.3, "percent_of_channels_reflected": 77.7, "program's_estimate_of_the_k_sum's_error_in_the_conductance_percent": 0.5}}, "clean_boundary's_specific_resistance_fOhm_m2": {"r²SCAN": 2.39, "PBEsol": 2.24, "LAK": 2.57}, "added_resistance_fOhm_m2": {"r²SCAN": 0.04, "PBEsol": -0.01, "LAK": 0.11}, "added_as_percent_of_the_clean": {"r²SCAN": 2, "PBEsol": 0, "LAK": 4}, "agreement": "The change is within our margin of 3% in some of the methods.", "in_r²SCAN": {"guest's_neighbours_within_1.25_times_its_shortest_bonds_A": {"Ru": [2.48, 2.49, 2.67, 2.67, 2.95, 2.95], "Al": [2.57, 2.65, 2.77, 3.02]}, "widening_over_the_clean_boundary_A": 0.05, "grains'_slide_from_the_start_A": 0.03, "largest_change_in_a_distance_under_3.5_A_from_the_start_A": 0.02, "guest's_Bader_charge_e": 0.13}, "notes_on_the_results": {"doubts": ["In r²SCAN and PBEsol and LAK this cell or the clean one lacks the second, refined self-consistent run, so their difference is less sure.", "In the transmission's longer slab r²SCAN leaves a force of 0.12 eV/Å on a relaxed atom."]}}, {"guests_per_nm2": 3.55, "guests'_spacing_along_their_rows_and_between_those_A": [3.0, 9.4], "doubts": ["Some of these results are doubtful; see the notes after them."], "results": {"r²SCAN": {"specific_resistance_fOhm_m2": 3.48, "conductance_per_fOhm_m2": 0.2356, "perfect_crystal's_ballistic_conductance_per_fOhm_m2": 1.3, "percent_of_channels_reflected": 81.9, "program's_estimate_of_the_k_sum's_error_in_the_conductance_percent": 0.8}, "PBEsol": {"specific_resistance_fOhm_m2": 3.25, "conductance_per_fOhm_m2": 0.2494, "perfect_crystal's_ballistic_conductance_per_fOhm_m2": 1.31, "percent_of_channels_reflected": 81.0, "program's_estimate_of_the_k_sum's_error_in_the_conductance_percent": 0.8}, "LAK": {"specific_resistance_fOhm_m2": 3.77, "conductance_per_fOhm_m2": 0.2202, "perfect_crystal's_ballistic_conductance_per_fOhm_m2": 1.3, "percent_of_channels_reflected": 83.1, "program's_estimate_of_the_k_sum's_error_in_the_conductance_percent": 0.9}}, "clean_boundary's_specific_resistance_fOhm_m2": {"r²SCAN": 2.39, "PBEsol": 2.24, "LAK": 2.57}, "added_resistance_fOhm_m2": {"r²SCAN": 1.08, "PBEsol": 1.0, "LAK": 1.2}, "added_as_percent_of_the_clean": {"r²SCAN": 45, "PBEsol": 45, "LAK": 47}, "agreement": "All 3 methods with a value have it raise the resistance, by 45% to 47%.", "in_r²SCAN": {"guest's_neighbours_within_1.25_times_its_shortest_bonds_A": {"Ru": [2.52, 2.52, 2.69, 2.69, 2.83, 2.83], "Al": [2.63, 2.69, 2.83, 3.09], "W": [2.98, 2.98]}, "widening_over_the_clean_boundary_A": 0.16, "grains'_slide_from_the_start_A": 0.27, "largest_change_in_a_distance_under_3.5_A_from_the_start_A": 0.42, "guest's_Bader_charge_e": "left out, as the program doubted its basins"}, "notes_on_the_results": {"doubts": ["In r²SCAN and PBEsol and LAK this cell or the clean one lacks the second, refined self-consistent run, so their difference is less sure.", "In the transmission's longer slab r²SCAN leaves a force of 0.11 eV/Å on a relaxed atom."]}}], "the_boundary": {"about": "In r²SCAN, for the clean boundary in the periodic bicrystal. A bond joins unlike atoms within 3.23 Å. An atom is disturbed if its neighbours lie, as a root mean square, over a tenth of the shortest bond from their places in either grain.", "lattice_constants_A": [2.983, 2.983, 2.983], "energy_J_m2": 1.424, "excess_volume_A3_per_A2": 0.25, "repeat's_area_A2": 28.1, "the_boundary's_plane_is": "no mirror or glide plane", "disturbed_atoms_per_nm2": 42.6, "net_bonds_missing_per_nm2": 21.3, "shortest_distances_A": {"bicrystal": {"Al–Al": 2.65, "Al–Ru": 2.41, "Ru–Ru": 2.57}, "bulk": {"Al–Al": 2.98, "Al–Ru": 2.58, "Ru–Ru": 2.98}}}, "structure_at_3.55_guests_per_nm2": {"guest's_place_among_the_atoms_between_counted_from_0": 19, "repeat_in_the_plane_A": [[2.983, 0.0, 0.0], [0.0, 9.4332, 0.0]], "lower_crystal": {"fills_the_heights_below_A": 3.127, "vectors_A": [[2.983, 0.0, 0.0], [0.0, 9.4332, 0.0], [0.0, -2.83, 0.9433]], "atoms_A": [["Ru", -1.491, 6.701, 4.542], ["Al", 0.001, 5.757, 6.429]]}, "atoms_between_A": [["Al", 0.001, 4.808, 3.602], ["Ru", 1.492, 0.096, 3.595], ["Al", 0.001, 1.981, 4.544], ["Ru", 1.492, 6.706, 4.523], ["Al", 0.001, 8.586, 5.495], ["Ru", 1.492, 3.866, 5.494], ["Al", 0.001, 5.788, 6.383], ["Ru", 1.492, 1.039, 6.437], ["Al", 0.001, 2.889, 7.381], ["Ru", 1.492, 7.643, 7.387], ["Ru", 1.492, 4.839, 8.255], ["Al", 0.001, 0.099, 8.312], ["Al", 0.001, 6.63, 9.255], ["Ru", 1.492, 1.963, 9.364], ["Al", 0.001, 3.908, 9.932], ["Ru", 1.492, 8.474, 10.227], ["Al", 0.001, 0.835, 11.077], ["Ru", 1.492, 5.353, 11.49], ["Al", 0.001, 7.592, 11.913], ["W", 0.0, 3.153, 12.452], ["Ru", 1.492, 1.043, 13.194], ["Al", 0.0, 5.725, 13.636], ["Ru", 1.492, 3.862, 14.362], ["Al", 0.0, 8.675, 14.515], ["Al", 0.0, 1.948, 15.296], ["Ru", 1.492, 6.754, 15.317], ["Ru", 1.492, 0.155, 16.271], ["Al", 0.0, 4.903, 16.366], ["Ru", 1.492, 2.984, 17.164], ["Al", 0.0, 7.707, 17.234], ["Al", 0.0, 1.122, 18.163], ["Ru", 1.492, 5.835, 18.206], ["Al", 0.0, 3.922, 19.088], ["Ru", 1.492, 8.667, 19.104], ["Al", 0.0, 6.779, 20.07], ["Ru", 1.491, 2.054, 20.052], ["Al", 0.0, 0.167, 20.994], ["Ru", 1.491, 4.876, 20.999]], "upper_crystal": {"fills_the_heights_above_A": 21.467, "vectors_A": [[-2.983, 0.0, 0.0], [0.0, -9.4332, 0.0], [0.0, 2.83, 0.9433]], "atoms_A": [["Ru", 1.491, 2.999, 17.222], ["Al", 0.0, 3.942, 19.109]]}}, "run_times": ["r²SCAN relaxation between two leads, in our DFT code (66 atoms): 15 s on one H200.", "r²SCAN relaxation of a bicrystal and its third vector, in our DFT code (156 atoms): 101 s on 32 vCPUs (AMD EPYC).", "r²SCAN relaxation of a bicrystal and its third vector, in our DFT code (156 atoms): 15 s on one H200.", "r²SCAN relaxation between two leads, in our DFT code, 2 runs (66 to 198 atoms): 55 to 177 s each on 32 vCPUs (AMD EPYC).", "r²SCAN transmission in our DFT code, 3 runs (102 to 306 atoms): 42 to 279 s each on one H100.", "PBEsol transmission in our DFT code, 2 runs (102 to 306 atoms): 76 to 259 s each on one H100.", "LAK transmission in our DFT code, 2 runs (102 to 306 atoms): 73 to 312 s each on one H100.", "PBEsol transmission in our DFT code (102 atoms): 696 s on 32 vCPUs (Intel Xeon).", "LAK transmission in our DFT code (102 atoms): 1,128 s on 32 vCPUs (Intel Xeon).", "r²SCAN relaxation of a bicrystal and its third vector, in our DFT code, 2 runs (52 atoms): 48 to 68 s each on 16 vCPUs (AMD EPYC)."]}